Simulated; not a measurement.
{"step": "SiHI* → SiH* + I*", "face": "C54-TiSi₂(131)", "about": "Part of a network of reactions for the thermal atomic layer deposition of TiSi2 on itself. The slab was cut from the crystal at rev-vdW-DF2's lattice (a = 4.805, b = 8.267, c = 8.541 Å), and is 7.5 Å thick, with its lowest 50% of atoms held and Si and Ti outermost. In rev-vdW-DF2 its surface energy is 10% above that of the lowest face that was tried, (111), at chemical potentials midway between those of the film's equilibria with its two neighbouring solids. In rev-vdW-DF2's tests of this slab with Cl, CO and an adatom, a finer k-mesh than the energies' moved an energy of adsorption by up to 0.01 eV (0.8%), a wider cell (where the site was the same) by 0.008 eV (0.5%), and more held layers by 0.01 eV (0.7%), where the percentages are of those energies' mean size. By rev-vdW-DF2's static energies this ending would take up more Si even at the film's Si-poor limit, so a lone fragment here binds to a face that would probably be partly covered. The film is taken to be this form of the crystal, though it may grow in another, or be amorphous.", "method": "Plane-wave PAW DFT in our DFT code. rev-vdW-DF2 made the structures and vibrations, from starts that learned potentials proposed, and r²SCAN+rVV10, optB88-vdW and RPBE are single points on those structures. optB88-vdW is close kin to rev-vdW-DF2, so their agreement shows little, and RPBE has no dispersion, so it binds large fragments too weakly. A star marks what is adsorbed. Each fragment is alone in its cell on a clean face, where a film that grows is crowded and rough. Energies are electronic, with no zero-point energy unless they say so. The slab is Ti24Si48, with its lowest 36 atoms held, in a cell of 1.11 nm² by 22.5 Å, with a dipole correction. Its k-mesh is 2×2 shifted for structures and 3×3 shifted for energies, which are extrapolated from a Gaussian smearing of 0.2 eV. Each energy had a search for lower electronic states. rev-vdW-DF2's also tested for a magnet, and the other methods have spin only where it found one. Wavenumbers are with the slab held still, so by the reduced mass the stretch of a bond to one of its atoms is too low, by up to about half where that atom is much the lighter. Reactants and products are each at their lowest found, and apart, from runs that aren't among those timed here. Atoms count as bonded within 1.22 times the sum of their covalent radii plus 0.1 Å, and hollows of different stacking aren't told apart.", "search": "The learned potential PET-MAD began 18 scans and 40 guesses with the bonds half made, and refined the lowest, which it also tried at 24 other places. Another learned potential climbed from 32 copies of the lowest tops. DFT tried 1 of the lowest paths, and a lower one may exist. Moves between sites and conformers are taken to be faster than the step. One calculator jumped between all these structures, which is the likely cause of any warning on its trajectory's energy.", "known_errors": ["Against 15 barriers of small molecules on Ru, Rh, Ir and NiAl, derived from measurements (three are those of functionals that match molecular beams, one of them RPBE), the mean absolute error was 0.41 eV (46% of the mean size) in rev-vdW-DF2, 0.50 (55%) in r²SCAN+rVV10, 0.35 (39%) in optB88-vdW and 0.16 (18%) in RPBE. On average rev-vdW-DF2 put the 7 from the gas 0.56 eV (77%) too low, the 5 splittings on the surface 0.29 eV (31%) too low and the 3 recombinations 0.28 eV (22%) too high. In rev-vdW-DF2, 29 differences between them of over 0.2 eV (0.87 on average) were 58% off, and 86% had the right sign. So rev-vdW-DF2 missed our pass mark (0.2 eV and 25%, with differences under 50% off and 85% right in sign). RPBE met it. Trends between faces are barely tested. No measured case had a halogen, a precursor or a large ligand, or was on Mo or a silicide.", "A random 162 steps were searched again on PET-MAD alone, about three times as hard and from another seed. In rev-vdW-DF2 its top was over 0.1 eV lower (about 14% of a typical barrier) in 24, and that much higher in 11. Only 10 of the lower ones were converged saddles that lead to the products, and those were at most 0.5 eV lower.", "As a test of the program alone, VASP made r²SCAN+rVV10 single points on the same structures for 1099 steps of smaller fragments without spin. Its barriers differed from our DFT code's by a mean 0.004 eV (0.6% of their mean size), and by at most 0.03."], "outcome": "The top is a saddle that was converged on DFT's forces, with a negative curvature along its mode. DFT relaxations from its two sides gave the structures before and after it. Those could stop at 0.05 eV/Å, so either may be a shelf and no true minimum.", "top_above_the_reactants_eV": {"rev-vdW-DF2": 0.05, "r²SCAN+rVV10": 0.06, "optB88-vdW": 0.03, "RPBE": 0.02, "range": "0.04 eV, of values near zero (0.03 eV without RPBE)"}, "reaction_energy_eV": {"rev-vdW-DF2": -0.49, "r²SCAN+rVV10": -0.42, "optB88-vdW": -0.55, "RPBE": -0.51, "range": "0.13 eV, 26% of their mean size (0.13 eV without RPBE)", "signs": "agree"}, "rates": {"about": "By transition-state theory, at kT/h over the highest in free energy of the top and the two sides, with no tunnelling, diffusion or count of equivalent paths. Where two fragments meet, a constant is per site, and is to be multiplied by both coverages. The adsorbate's atoms vibrate harmonically on a rigid slab, with imaginary modes and those under 50 cm⁻¹ raised to that, which understates the entropy of what is loosely bound.", "°C": [200, 300, 400], "forward": {"rev-vdW-DF2_zero_point_change_to_the_top_eV": -0.01, "rev-vdW-DF2_prefactor_over_the_top_at_300_°C_per_s": "2.1e+12", "log10_rate_constant_per_s": {"rev-vdW-DF2": [11.9, 12.0, 12.0], "r²SCAN+rVV10": [11.7, 11.8, 11.9], "optB88-vdW": [12.1, 12.1, 12.2], "RPBE": [12.2, 12.3, 12.3], "range": [0.5, 0.5, 0.4], "range_without_RPBE": [0.4, 0.3, 0.3]}}, "backward": {"rev-vdW-DF2_zero_point_change_to_the_top_eV": 0.0, "rev-vdW-DF2_prefactor_over_the_top_at_300_°C_per_s": "1.8e+12", "log10_rate_constant_per_s": {"rev-vdW-DF2": [6.5, 7.5, 8.2], "r²SCAN+rVV10": [7.1, 8.0, 8.6], "optB88-vdW": [6.1, 7.2, 7.9], "RPBE": [6.6, 7.6, 8.3], "range": [1.0, 0.8, 0.7], "range_without_RPBE": [1.0, 0.8, 0.7]}}}, "in_rev-vdW-DF2": {"apart": {"SiHI*": "Si to 3 Si and 2 Ti; H to 1 Ti; I to 1 Ti", "I*": "I to 1 Ti", "SiH*": "Si to 3 Si and 2 Ti; H to 1 Ti"}, "along_the_path": {"before": {"eV_against_the_top_on_the_structures_mesh": -0.05, "parting_Si1–I3_Å": 2.66, "bonded": "Si to 3 Si and 2 Ti; H to 1 Ti; I to 1 Ti"}, "top": {"eV_against_the_top_on_the_structures_mesh": 0.0, "parting_Si1–I3_Å": 2.94, "bonded": "Si to 3 Si and 2 Ti; I to 1 Ti"}, "after": {"eV_against_the_top_on_the_structures_mesh": -0.42, "parting_Si1–I3_Å": 4.24, "bonded": "Si to 3 Si and 2 Ti; I to 2 Ti"}}, "at_the_top": {"bonds_to_the_slab_Å": {"Si1–Si(s)": [2.35, 2.35, 2.59], "Si1–Ti(s)": [2.73, 2.77], "I3–Ti(s)": [2.76]}, "own_bonds_Å": {"Si1–H2": 1.55, "Si1–I3": 2.94}, "bader_charge_e": -0.59, "bader_charges_e": {"Si1": 0.47, "H2": -0.62, "I3": -0.44}, "work_function_eV": {"clean": 4.38, "with_it": 4.67}, "d_band_centre_of_the_bonded_atoms_when_clean_eV": 0.95, "largest_move_of_a_slab_atom_Å": 0.19, "wavenumbers_cm-1": "45i 31 109 205 273 289 339 622 1800", "structure_Å": "Si1 0.00 0.00 1.04; H2 1.19 0.18 2.02; I3 -1.14 -2.07 2.80; Si(s) 0.98 -1.21 -0.72; Si(s) -2.00 0.07 -0.60; Si(s) -0.21 2.06 -0.05; Ti(s) 2.38 0.82 -0.01; Ti(s) -1.22 -2.28 0.05"}}, "run_times": ["a search for a fragment's poses with the learned potential PET-MAD (75 atoms): 165 s on 16 vCPUs (AMD EPYC).", "a search for a step's saddles with the learned potential PET-MAD (75 atoms): 502 s on 16 vCPUs (AMD EPYC).", "rev-vdW-DF2 search for a saddle and its ends in our DFT code, with the learned potential PET-MAD choosing the steps (75 atoms): 254 s on 16 vCPUs (AMD EPYC).", "rev-vdW-DF2 relaxation of a slab in our DFT code (72 atoms): 31 s on 16 vCPUs (AMD EPYC).", "rev-vdW-DF2 single point on a slab in our DFT code, with a search for lower electronic states, 3 runs (72 to 75 atoms): 17 to 560 s each on 16 vCPUs (AMD EPYC, Intel Xeon).", "r²SCAN+rVV10 single point on a slab in our DFT code, with a search for lower electronic states, 2 runs (72 to 75 atoms): 76 to 97 s each on 16 vCPUs (AMD EPYC).", "optB88-vdW single point on a slab in our DFT code, with a search for lower electronic states, 2 runs (72 to 75 atoms): 41 to 61 s each on 16 vCPUs (AMD EPYC, Intel Xeon).", "RPBE single point on a slab in our DFT code, with a search for lower electronic states, 2 runs (72 to 75 atoms): 38 to 51 s each on 16 vCPUs (Intel Xeon).", "searches for saddles and their ends with a learned potential, and not DFT (75 atoms): 20 s on one shared H100.", "rev-vdW-DF2 force constants of an adsorbate by finite differences in our DFT code (75 atoms): 492 s on 16 vCPUs (Intel Xeon)."]}